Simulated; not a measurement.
{"formula": "ZrSnO4", "space_group": "Cmmm", "property": "infrared spectrum", "method": {"name": "r²SCAN, from the harmonic vibrations at Γ and the Born charges", "program": "dft", "known_error": "In our tests of r²SCAN on 200 measured infrared and Raman lines of 41 crystals, half of the frequencies were within 1.6% and nine in ten within 7%, soft ones worst, but no intensity was compared with a measurement."}, "notes": ["By symmetry, the optical modes are 2Ag + 2B1g + B2g + B3g, seen in Raman spectra alone; and 3B1u + 3B2u + 3B3u, seen in infrared spectra alone.", "Only a few kinds of bond are examined in naming a mode's motion, so it may also stretch others.", "The lines are at their harmonic, transverse frequencies. Stability away from Γ wasn't calculated. Intensities are areas, averaged over directions and for a mole of the formula as it's written. A relative one has the largest as 100, and is null where symmetry forbids the line. Brackets give the direction of the field that is absorbed. Only the main shares of the kinetic energy are given.", "The values leave out spin–orbit coupling.", "The remaining notes are on the crystal's structure and ground state.", "The gap in r²SCAN is typically 20 to 30% too narrow, by our tests."], "caution": "The crystal's structure or ground state is in some doubt; see the notes after the results.", "values": {"infrared_active_lines": 9, "strongest_line_cm-1": 339, "its_intensity_km_per_mol": 2287, "total_intensity_km_per_mol": 6650, "highest_polar_longitudinal_frequency_cm-1": 751, "lines": [{"frequency_cm-1": 124, "symmetry": "B1g", "relative_intensity": null, "raman_active": true, "kinetic_energy": "O 100%"}, {"frequency_cm-1": 138, "symmetry": "B1u (∥ c)", "relative_intensity": 2, "raman_active": false, "kinetic_energy": "Zr 56%, Sn 38%"}, {"frequency_cm-1": 234, "symmetry": "B2u (∥ b)", "relative_intensity": 42, "raman_active": false, "kinetic_energy": "O 81%"}, {"frequency_cm-1": 242, "symmetry": "B3u (∥ a)", "relative_intensity": 27, "raman_active": false, "kinetic_energy": "O 72%, Zr 28%"}, {"frequency_cm-1": 282, "symmetry": "B2u (∥ b)", "relative_intensity": 3, "raman_active": false, "kinetic_energy": "Zr 55%, Sn 43%"}, {"frequency_cm-1": 299, "symmetry": "B3u (∥ a)", "relative_intensity": 8, "raman_active": false, "kinetic_energy": "Sn 56%, Zr 31%"}, {"frequency_cm-1": 339, "symmetry": "B1u (∥ c)", "relative_intensity": 100, "raman_active": false, "kinetic_energy": "O 80%", "motion": "stretches Zr–O"}, {"frequency_cm-1": 385, "symmetry": "B1g", "relative_intensity": null, "raman_active": true, "kinetic_energy": "O 100%"}, {"frequency_cm-1": 417, "symmetry": "B3g", "relative_intensity": null, "raman_active": true, "kinetic_energy": "O 100%", "motion": "stretches Sn–O"}, {"frequency_cm-1": 466, "symmetry": "B2g", "relative_intensity": null, "raman_active": true, "kinetic_energy": "O 100%", "motion": "stretches Zr–O"}, {"frequency_cm-1": 486, "symmetry": "B1u (∥ c)", "relative_intensity": 5, "raman_active": false, "kinetic_energy": "O 91%", "motion": "stretches Sn–O"}, {"frequency_cm-1": 497, "symmetry": "B2u (∥ b)", "relative_intensity": 53, "raman_active": false, "kinetic_energy": "O 93%", "motion": "stretches Sn–O and Zr–O"}, {"frequency_cm-1": 551, "symmetry": "B3u (∥ a)", "relative_intensity": 50, "raman_active": false, "kinetic_energy": "O 92%", "motion": "stretches Sn–O and Zr–O"}, {"frequency_cm-1": 602, "symmetry": "Ag", "relative_intensity": null, "raman_active": true, "kinetic_energy": "O 100%", "motion": "stretches Sn–O and Zr–O"}, {"frequency_cm-1": 765, "symmetry": "Ag", "relative_intensity": null, "raman_active": true, "kinetic_energy": "O 100%", "motion": "stretches Sn–O and Zr–O"}]}, "structure": {"cell": {"a": 6.799, "b": 6.866, "c": 3.218}, "sites": [["Zr", "2a", 0, 0, 0], ["Sn", "2c", 0.5, 0, 0.5], ["O", "4h", 0.1965, 0, 0.5], ["O", "4i", 0, 0.3076, 0]], "relaxed_in": "r²SCAN", "starting_structure": "a calculated one from the Alexandria database"}, "ground_state": {"method": "r²SCAN", "program": "dft", "energy_above_hull_meV_per_atom": 41, "magnetic_order": "none"}, "notes_on_the_results": {"notes": ["The Born charges, as means over directions and each element's atoms, are 5.47 for Zr, 4.53 for Sn and −2.50 for O. A line's dipole needn't follow from the mean Born charges, since their principal values run from 4.40 to 6.31 for Zr and from −3.56 to −1.34 for O.", "The remaining notes are on the crystal's structure and ground state.", "Learned potentials relaxed some other structures of this formula and put them higher, and DFT didn't calculate them, so one may still be lower."]}, "run_times": {"this_property": ["r²SCAN DFPT Γ-point phonons, permittivity and Born charges with their ground state (6 atoms, 192 k-points, further k-points of its own for the field's response): 18 s on 4 vCPUs (AMD EPYC 9R45)."]}}